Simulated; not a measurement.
{"formula": "ZrTa2Mn3", "space_group": "P4/mmm", "property": "optical response and colour of a metal", "method": {"name": "r²SCAN", "program": "dft", "known_error": "In our tests on 21 metals, its reflectance near 633 nm missed the measured one by 4 percentage points in the median, but by 19 to 28 in copper, TiN and AuAl₂, and in an earlier test by 38 in VN."}, "notes": ["The spectrum is that of independent particles, without local fields or spin–orbit coupling. The free electrons' damping isn't calculated, but taken as 0.1 eV. The transitions between bands are smeared by 0.1 eV, and their lifetimes, which would smooth peaks and dips, are left out.", "A reflectance is a flat surface's at normal incidence, and the colour is that of its mirror reflection in daylight. They and ε are means over polarisations. The film is free-standing and has that mean ε, and the sunlight is AM1.5G. The sphere is far smaller than the wavelength, and a value for a range is a mean over photon energy.", "These are the figures of the magnetic order that is given, and can change much with that order. The plasma energy and colour can be far off if the moments are false.", "The lowest plasmon is taken as the first energy at which ε₁ rises through zero with an ε₂ under 2, or under 5 if that zero is sharp. The strongest peak of energy loss can lie far higher. Over 8 eV ε₁ often grazes zero, so the plasmon can be many eV wide, and another zero could have counted. Its energy hasn't been tested against measurement."], "caution": "The crystal's structure or ground state is in some doubt; see the notes after the results.", "structure": {"cell": {"a": 3.079, "c": 9.31}, "sites": [["Zr", "1a", 0, 0, 0], ["Ta", "2g", 0, 0, 0.336], ["Mn", "1d", 0.5, 0.5, 0.5], ["Mn", "2h", 0.5, 0.5, 0.1796]], "relaxed_in": "r²SCAN", "starting_structure": "a calculated one from the Alexandria database"}, "values": {"unscreened_plasma_energy_of_free_electrons_eV": 4.67, "least_unscreened_plasma_energy_over_polarisations_eV": 4.25, "polarisation_of_plasmon_and_onset": "across c", "lowest_plasmon_eV": 20.66, "interband_onset_eV": null, "reflectance_percent": {"450 nm": 59, "550 nm": 58, "633 nm": 56, "650 nm": 56}, "permittivity_at_633_nm": {"ε1": 18, "ε2": 31}, "interband_ε2": {"0.5 eV": 42, "0.75 eV": 21, "1 eV": 13, "1.25 eV": 14, "1.5 eV": 20, "2 eV": 31, "3 eV": 27, "5 eV": 13}, "colour_CIELAB": {"L*": 80, "a*": -1, "b*": -1, "C*": 1}, "sunlight_absorbed_by_an_opaque_piece_percent": 44, "daylight_through_a_10_nm_film_percent": 12, "width_of_hyperbolic_range_eV": 0.0, "absorption_of_a_small_sphere_in_water_um2_per_um3": {"400 to 700 nm": 7.5, "700 to 1350 nm": 4.2}, "mean_interband_ε2_from_800_to_2500_nm": 19}, "ground_state": {"method": "r²SCAN", "program": "dft", "energy_above_hull_meV_per_atom": 102, "magnetic_order": "ferromagnetic", "kind_of_order_is_decided_in_this_method": false}, "notes_on_the_results": {"notes": ["The free electrons' plasma energy is 4.67 eV (4.9 across c and 4.3 along c). The plasmon is given for light polarised across c, where the crystal conducts best. That polarisation's ε₁ first rises through zero at 1.00 eV, but with an ε₂ of 15 that is too damped to count as a plasmon. The lowest zero that is sharp, or has little loss, is the plasmon at 20.66 eV.", "Up to 8 eV, the mean ε₂ of the transitions between bands has local peaks of 33 at 2.3 eV and 17 at 5.5 eV. For light polarised across c, the ε₂ of the transitions between bands is already over 1 at 0.3 eV, the lowest energy that is looked at, so no onset is given. A clear window, in which it stays under 1 just above the plasmon, is looked for only where the plasmon lies under 5 eV.", "Between 0.5 and 5 eV, a small sphere of it in water absorbs with its most prominent peak at 1.00 eV, where its cross-section for each volume is 6.6 μm² per μm³ and ε is −0.20 + 15i for the polarisation that absorbs most. By 5 eV that cross-section has risen further, to 40. The sphere's plasmon needs ε₁ near −3.5 and a small ε₂.", "From 2.99 eV to 3.09 eV, ε₁ is negative for one polarisation and positive for another. But to count as hyperbolic it has to be larger in size than ε₂ in both, and no such range is 0.05 eV wide. Within that stretch it comes nearest at 3.04 eV, where ε is −0.50 + 28i across c and 0.41 + 26i along c.", "The remaining notes are on the crystal's structure and ground state.", "The magnetic order is undecided, since the lowest states are too close to rank with confidence. DFT often gives a metal weak moments that the real one lacks, so this one's may not be real."]}, "run_times": {"this_property": ["r²SCAN single point with independent-particle optics (6 atoms, 1,024 k-points, 101 bands, k·p interpolation between the k-points, spin-polarised): 2.9 min on 4 vCPUs (AMD EPYC)."]}}